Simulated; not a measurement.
{"formula": "PdPt3Si2", "space_group": "Pmc2_1", "property": "plasma frequency and Fermi velocity", "method": {"name": "r²SCAN", "program": "The DFT code and BoltzTraP2 26.3.1", "known_error": "In our tests on 28 metals, its plasma frequencies missed the measured ones by 13% in the median and were mostly too high, most of all in the magnets Fe and FeSn, at 1.7 and 2.6 times the measured."}, "notes": ["BoltzTraP2 interpolated the bands from 3600 irreducible k-points. The sums over the Fermi surface are at 300 K, without spin–orbit coupling. The plasma frequency is Drude's, unscreened. All electrons are taken to have one mean free path λ, which isn't calculated. Correlations that make electrons heavier are left out."], "values": {"plasma_frequency_eV": 3.31, "rms_fermi_velocity_1e5_m_per_s": 6.1, "resistivity_times_mean_free_path_1e-16_ohm_m2": 28.7, "lowest_plasma_frequency_eV": 2.51, "highest_plasma_frequency_eV": 3.74, "resistivity_times_mean_free_path_along_best_axis_1e-16_ohm_m2": 22.4, "resistivity_times_mean_free_path_along_worst_axis_1e-16_ohm_m2": 53.6}, "structure": {"cell": {"a": 3.735, "b": 7.297, "c": 6.416}, "sites": [["Pd", "2a", 0, 0.0885, 0], ["Pt", "2a", 0, 0.3308, 0.3989], ["Pt", "2b", 0.5, 0.1721, 0.6702], ["Pt", "2b", 0.5, 0.3921, 0.0599], ["Si", "2a", 0, 0.3666, 0.7836], ["Si", "2b", 0.5, 0.1311, 0.2915]], "relaxed_in": "r²SCAN", "starting_structure": "a calculated one from the Alexandria database"}, "ground_state": {"method": "r²SCAN", "program": "dft", "energy_above_hull_meV_per_atom": 54, "magnetic_order": "none"}, "notes_on_the_results": {"notes": ["The plasma frequency is 3.74 eV along a, 3.54 along c and 2.51 along b, with a root mean square of 3.31. On their own k-mesh, these sums have 0.16 states per eV and atom at the Fermi level.", "The resistivity times λ is 22.4 × 10⁻¹⁶ Ω m² along a, 24.3 along c and 53.6 along b, with a harmonic mean of 28.7."]}, "run_times": {"this_property": ["r²SCAN single point with band energies, 13 runs (12 atoms, 270 k-points): from 13 s (bands at 90 k-points) to 40 s (bands at 900 k-points) on 16 vCPUs (AMD EPYC), summing to 6.5 min.", "BoltzTraP2, band interpolation and Boltzmann transport, 4 runs (12 atoms, 4 bands): from 4 s (90 irreducible k-points) to 15 s (1,352 irreducible k-points) on 4 vCPUs (AMD EPYC), summing to 28 s.", "BoltzTraP2, band interpolation and Boltzmann transport (12 atoms, 4 bands, 3,600 irreducible k-points): 44 s on 32 vCPUs (Intel Xeon).", "Together these used 2.2 vCPU-hours."]}}